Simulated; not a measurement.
{"material": "amorphous SiO₂/largely crystalline HfO₂ with an oxide layer of 50% B and 50% Y", "family": "dipole layers between amorphous silica and largely crystalline hafnia", "design": {"dopant": "B", "codopant": "Y", "share": 50}, "added_cations_1e14_per_cm2": {"B": 3.63, "Y": 3.63}, "method": "Learned potentials made this structure. NEP89 quenched the two films, and PET-MAD relaxed them, and then, with every mass set to 25 u, melted the middle of the stack at 5000 K, held it at 3200 K for 4.5 ps, cooled it to 1400 K in 9 ps and then to 100 K, and relaxed it. r²SCAN at 500 eV (PAW, Γ point, dipole correction) then relaxed it for up to 12 steps, towards 0.12 eV/Å. Atoms tagged 0 stayed where the potentials put them, and those tagged 2 moved as one body. The undoped stacks' and crystalline oxides' values were calculated beforehand in the DFT code, with the same PAW files. A threshold shift is the vacuum step of a blank, which is the same stack with a layer of HfO₂, less this stack's.", "check_against_measurements": "This method missed its check: for six elements, differences between mean shifts were 0.32 V off, where 0.25 was allowed and predicting no change gives 0.44. That supports a large change's direction, and not its size. The other quantities are unchecked. No measured shift was compared for B. Measured with Y alone, in other stacks: −0.14 V for 0.1 nm of its oxide, and −0.22 V for 0.7 nm (Zheng et al., IEEE Transactions on Electron Devices, 2022).", "limits": "There is no silicon channel, gate metal or fixed charge, and the layer was put at the interface by hand. The potentials have no explicit long-range electrostatics. PET-MAD's energies favour large dipoles more than r²SCAN's do, so it probably exaggerates differences between layers. The slab's free faces can set its gap. The melt's height is fixed by an assumed volume for each oxide, which the added thickness mostly repeats.", "note": "This is one small glass. Its step scatters from glass to glass by 0.6 to 1.2 V, depending on the layer, so only the mean of many is a prediction. A state's shares are as the DFT code divides it among the atoms, and another division would give other shares.", "zero_of_the_shifts": "The blank only adds HfO₂ to HfO₂, which should shift nothing, yet its vacuum step lies 0.26 ± 0.05 V from that of the stack with no layer, for an unknown cause. So the zero of these shifts is unsure by about that much, and those from the blank were mostly more negative than the measured ones. This layer's mean shift is negative from the blank and positive from the stack with no layer, so the calculation doesn't show which way it moves a threshold.", "threshold_shift_of_all_cells_V": {"mean": -0.194, "standard_error": 0.08, "cells": 128, "mean_from_the_stack_with_no_layer": 0.071}, "r2SCAN": {"vacuum_step_hafnia_less_silica_eV": -1.414, "slab_gap_eV": 4.379, "highest_filled_state_shares": {"O": 0.95, "Si": 0.02, "Hf": 0.01, "B": 0.01, "Y": 0.01}, "lowest_empty_state_shares": {"O": 0.4, "Si": 0.0, "Hf": 0.6, "B": 0.0, "Y": 0.0}, "threshold_shift_V": 0.867, "largest_force_left_eV_per_angstrom": 0.082, "dopants": {"B": {"effective_coordination_number": 3.4, "oxygen_bond_angstrom": 1.422, "share_of_its_oxygens_on_Si": 0.46, "share_of_its_oxygens_on_Hf": 0.38}, "Y": {"effective_coordination_number": 4.88, "oxygen_bond_angstrom": 2.25, "share_of_its_oxygens_on_Si": 0.47, "share_of_its_oxygens_on_Hf": 0.47}}, "Si_O_Si_bridges": 43, "oxygens_on_one_Si": 11, "O_O_bonds": 0}, "structure_from_the_learned_potentials": {"cell_angstrom": [10.5, 10.5, 29.0], "elements": "O O Si Si O O O O O Si O O O Si Si Si O O Si O Si O O Si O Si O Si O O O O O O O Si Si O Si O Si Si Si O O O Si Si O Si O O O O Si O O Si O O O O O O Si O O O O O Si O Hf O O O O Hf Hf Hf O O O O O Hf O Hf O Hf O O O O Hf Hf O O Hf O O O Hf Hf Hf O O O O Hf O O Hf O O Hf Hf O O O O O O O O Hf O Hf O O O O Hf O O O Hf Hf O Hf O O Hf O O O O O O B B B O Y O O O O Y O Y Y B O", "tags": "01011100010100111110101100111011011000000010000101000001101110110101001122121222111121212111222212121112122211222112112212211112111212212221121211111111111111111111", "positions_angstrom": [[4.548, 9.423, 6.265], [9.814, 3.596, 9.281], [1.286, 8.733, 8.874], [0.582, 2.667, 9.692], [3.989, 2.552, 10.864], [3.63, 0.124, 10.116], [8.358, 1.677, 8.436], [8.595, 7.397, 7.729], [8.01, 4.345, 7.541], [4.228, 6.323, 10.239], [7.079, 8.586, 5.776], [2.067, 0.599, 12.234], [4.397, 6.359, 8.652], [4.321, 5.8, 7.156], [4.852, 8.462, 12.188], [0.504, 1.006, 12.328], [9.083, 8.79, 10.069], [7.229, 6.722, 16.362], [9.325, 6.028, 11.832], [0.946, 1.65, 8.418], [9.362, 7.4, 9.199], [2.76, 8.645, 8.187], [5.941, 1.305, 9.665], [4.315, 3.82, 11.799], [8.089, 6.135, 5.55], [7.242, 4.876, 6.196], [5.385, 10.019, 12.173], [4.321, 1.525, 9.704], [3.242, 8.789, 12.189], [6.336, 0.711, 5.294], [4.996, 7.633, 10.79], [2.63, 6.246, 10.61], [6.229, 2.314, 7.333], [8.896, 5.408, 18.16], [2.837, 4.343, 12.341], [0.662, 1.818, 6.807], [0.393, 9.435, 6.2], [3.767, 2.085, 8.267], [6.037, 2.273, 5.735], [2.039, 2.406, 6.231], [8.977, 3.139, 8.004], [6.831, 1.205, 8.334], [2.652, 9.973, 11.236], [0.237, 0.528, 5.901], [6.647, 10.227, 7.712], [4.456, 2.57, 5.594], [3.451, 2.866, 6.85], [9.089, 9.097, 11.669], [1.895, 8.942, 5.758], [1.805, 4.98, 11.238], [9.952, 2.892, 6.722], [6.951, 3.549, 5.224], [3.434, 4.455, 7.132], [9.718, 8.455, 5.606], [8.378, 7.651, 6.142], [4.922, 5.004, 10.851], [1.652, 3.814, 10.093], [3.227, 8.516, 6.613], [10.172, 10.097, 12.307], [0.35, 5.43, 11.843], [0.235, 1.886, 13.616], [3.613, 6.975, 6.285], [7.28, 0.346, 16.401], [8.308, 5.344, 12.922], [6.135, 9.835, 6.215], [8.892, 6.219, 10.248], [0.512, 7.299, 9.051], [9.262, 7.618, 12.414], [0.296, 9.447, 7.813], [5.799, 5.492, 6.59], [8.132, 0.323, 14.988], [1.432, 9.38, 10.329], [1.475, 0.137, 22.246], [5.309, 8.892, 21.767], [6.298, 1.896, 18.142], [0.106, 0.141, 23.719], [3.569, 4.309, 16.731], [9.312, 1.887, 23.347], [1.474, 7.138, 22.245], [9.312, 8.886, 23.349], [5.406, 3.449, 12.876], [6.372, 8.919, 18.236], [3.93, 10.446, 19.572], [8.832, 1.928, 18.176], [5.355, 7.14, 23.725], [7.699, 7.268, 18.361], [8.166, 0.137, 23.775], [5.052, 5.481, 19.692], [2.586, 1.887, 21.963], [10.432, 5.453, 19.654], [3.695, 1.892, 18.013], [3.412, 10.161, 16.614], [0.107, 7.14, 23.72], [8.166, 3.638, 23.774], [4.059, 8.886, 23.35], [6.723, 7.138, 22.252], [1.142, 7.107, 20.114], [0.059, 5.393, 21.762], [2.401, 0.193, 18.202], [7.834, 1.888, 21.963], [3.903, 3.824, 19.608], [7.711, 4.315, 16.325], [7.73, 3.589, 18.513], [1.474, 3.638, 22.246], [5.057, 8.792, 19.72], [8.166, 7.137, 23.776], [5.355, 0.139, 23.724], [7.835, 5.388, 21.962], [1.032, 9.176, 17.886], [4.996, 1.89, 19.644], [7.837, 8.887, 21.963], [5.355, 3.639, 23.726], [4.058, 5.387, 23.352], [8.916, 8.88, 17.827], [1.256, 3.682, 20.065], [4.059, 1.886, 23.352], [7.708, 0.168, 18.429], [6.509, 7.079, 20.101], [0.06, 8.892, 21.763], [5.308, 5.392, 21.768], [9.182, 7.222, 19.762], [0.106, 3.639, 23.718], [2.914, 3.638, 23.774], [7.677, 9.708, 12.123], [0.857, 4.917, 17.775], [10.315, 1.874, 19.647], [6.286, 5.315, 18.034], [6.724, 0.136, 22.252], [6.442, 0.225, 20.115], [9.208, 3.669, 19.918], [5.117, 2.884, 15.516], [2.914, 0.137, 23.774], [2.406, 3.548, 18.218], [0.059, 1.892, 21.761], [2.588, 8.888, 21.959], [1.239, 0.136, 20.108], [9.311, 5.387, 23.348], [6.723, 3.638, 22.252], [5.308, 1.893, 21.768], [9.862, 4.948, 16.356], [9.231, 0.057, 19.794], [2.913, 7.137, 23.773], [10.466, 8.847, 19.606], [2.586, 5.388, 21.961], [6.638, 0.268, 14.028], [5.682, 7.71, 13.339], [5.572, 5.146, 15.639], [9.94, 6.731, 15.53], [0.142, 1.791, 10.958], [6.581, 10.211, 12.78], [9.881, 1.984, 14.762], [4.67, 4.092, 15.977], [9.81, 0.629, 15.501], [5.105, 0.892, 16.26], [4.017, 7.126, 19.408], [8.395, 1.901, 14.337], [8.492, 9.194, 14.77], [10.114, 3.223, 15.468], [7.611, 7.314, 14.197], [1.169, 1.883, 18.093], [6.992, 3.616, 14.16], [10.279, 8.89, 16.049], [6.653, 5.419, 16.548], [6.428, 3.621, 20.103]]}, "structure_after_r2SCAN": {"cell_angstrom": [10.5, 10.5, 29.0], "elements": "O O Si Si O O O O O Si O O O Si Si Si O O Si O Si O O Si O Si O Si O O O O O O O Si Si O Si O Si Si Si O O O Si Si O Si O O O O Si O O Si O O O O O O Si O O O O O Si O Hf O O O O Hf Hf Hf O O O O O Hf O Hf O Hf O O O O Hf Hf O O Hf O O O Hf Hf Hf O O O O Hf O O Hf O O Hf Hf O O O O O O O O Hf O Hf O O O O Hf O O O Hf Hf O Hf O O Hf O O O O O O B B B O Y O O O O Y O Y Y B O", "tags": "01011100010100111110101100111011011000000010000101000001101110110101001122121222111121212111222212121112122211222112112212211112111212212221121211111111111111111111", "positions_angstrom": [[4.548, 9.423, 6.265], [9.841, 3.622, 9.256], [1.286, 8.733, 8.874], [0.637, 2.726, 9.644], [4.001, 2.492, 10.896], [3.638, 0.098, 10.077], [8.358, 1.677, 8.436], [8.595, 7.397, 7.729], [8.01, 4.345, 7.541], [4.281, 6.308, 10.235], [7.079, 8.586, 5.776], [2.08, 0.527, 12.223], [4.397, 6.359, 8.652], [4.321, 5.8, 7.156], [4.895, 8.46, 12.181], [0.559, 1.059, 12.262], [9.091, 8.809, 10.019], [7.581, 6.824, 16.157], [9.466, 6.055, 11.788], [0.946, 1.65, 8.418], [9.369, 7.402, 9.179], [2.76, 8.645, 8.187], [5.948, 1.306, 9.667], [4.395, 3.792, 11.762], [8.089, 6.135, 5.55], [7.242, 4.876, 6.196], [5.467, 10.012, 12.128], [4.327, 1.51, 9.695], [3.293, 8.779, 12.146], [6.336, 0.711, 5.294], [5.083, 7.58, 10.821], [2.692, 6.272, 10.638], [6.229, 2.314, 7.333], [9.227, 5.512, 17.946], [2.926, 4.327, 12.315], [0.662, 1.818, 6.807], [0.393, 9.435, 6.2], [3.767, 2.085, 8.267], [6.037, 2.273, 5.735], [2.039, 2.406, 6.231], [8.977, 3.139, 8.004], [6.831, 1.205, 8.334], [2.678, 9.943, 11.201], [0.237, 0.528, 5.901], [6.647, 10.227, 7.712], [4.456, 2.57, 5.594], [3.451, 2.866, 6.85], [9.17, 9.07, 11.618], [1.895, 8.942, 5.758], [1.9, 4.968, 11.213], [9.952, 2.892, 6.722], [6.951, 3.549, 5.224], [3.434, 4.455, 7.132], [9.718, 8.455, 5.606], [8.378, 7.651, 6.142], [4.953, 4.941, 10.748], [1.734, 3.857, 10.016], [3.227, 8.516, 6.613], [10.05, 10.267, 12.216], [0.437, 5.366, 11.82], [0.424, 1.978, 13.533], [3.613, 6.975, 6.285], [7.519, 0.401, 16.237], [8.407, 5.453, 12.881], [6.135, 9.835, 6.215], [8.933, 6.224, 10.24], [0.512, 7.299, 9.051], [9.572, 7.636, 12.336], [0.296, 9.447, 7.813], [5.799, 5.492, 6.59], [8.389, 0.38, 14.85], [1.424, 9.362, 10.338], [1.825, 0.229, 22.009], [5.66, 8.983, 21.53], [6.621, 2.006, 17.932], [0.457, 0.233, 23.482], [3.898, 4.501, 16.58], [9.662, 1.978, 23.109], [1.824, 7.229, 22.008], [9.662, 8.977, 23.112], [5.554, 3.484, 12.782], [6.712, 8.989, 18.026], [4.28, 10.524, 19.289], [9.148, 1.999, 17.972], [5.705, 7.232, 23.488], [8.044, 7.36, 18.157], [8.517, 0.228, 23.537], [5.388, 5.567, 19.459], [2.937, 1.979, 21.725], [10.772, 5.552, 19.422], [4.009, 2.001, 17.791], [3.682, 10.292, 16.347], [0.458, 7.232, 23.482], [8.517, 3.729, 23.536], [4.41, 8.978, 23.113], [7.074, 7.229, 22.014], [1.488, 7.201, 19.874], [0.41, 5.485, 21.525], [2.716, 0.295, 17.959], [8.185, 1.979, 21.726], [4.243, 3.912, 19.399], [8.014, 4.427, 16.113], [8.063, 3.673, 18.286], [1.825, 3.729, 22.008], [5.387, 8.866, 19.487], [8.516, 7.228, 23.539], [5.706, 0.231, 23.486], [8.186, 5.48, 21.725], [1.354, 9.278, 17.653], [5.326, 1.99, 19.413], [8.188, 8.978, 21.726], [5.706, 3.731, 23.488], [4.409, 5.478, 23.114], [9.254, 8.968, 17.637], [1.603, 3.772, 19.842], [4.41, 1.978, 23.115], [8.039, 0.243, 18.23], [6.848, 7.159, 19.879], [0.41, 8.983, 21.525], [5.659, 5.484, 21.531], [9.522, 7.31, 19.557], [0.457, 3.73, 23.48], [3.264, 3.73, 23.536], [7.664, 9.292, 12.182], [1.183, 5.005, 17.564], [10.646, 1.96, 19.413], [6.62, 5.41, 17.812], [7.074, 0.228, 22.014], [6.778, 0.316, 19.889], [9.552, 3.763, 19.674], [5.42, 3.037, 15.395], [3.265, 0.229, 23.537], [2.728, 3.647, 18.016], [0.41, 1.984, 21.523], [2.938, 8.979, 21.722], [1.588, 0.23, 19.873], [9.661, 5.479, 23.11], [7.073, 3.729, 22.014], [5.658, 1.984, 21.53], [10.18, 5.063, 16.153], [9.573, 0.144, 19.587], [3.264, 7.229, 23.535], [10.804, 8.94, 19.372], [2.937, 5.479, 21.724], [6.871, 0.323, 13.868], [5.642, 7.759, 13.408], [5.891, 5.298, 15.435], [10.354, 6.829, 15.36], [0.234, 1.866, 10.918], [6.677, 10.123, 12.725], [10.095, 2.066, 14.688], [4.984, 4.262, 15.818], [10.041, 0.695, 15.388], [5.368, 1.01, 16.039], [4.364, 7.208, 19.158], [8.603, 1.977, 14.242], [8.739, 9.252, 14.644], [10.365, 3.276, 15.395], [7.679, 7.459, 14.014], [1.485, 1.986, 17.858], [7.213, 3.702, 14.001], [10.608, 8.958, 15.824], [6.993, 5.525, 16.346], [6.773, 3.724, 19.874]]}, "run_times": ["melt and quench of 2 cells with the learned potential PET-MAD, 64 runs (164 atoms): 2,114 to 5,485 s each on 4 vCPUs (AMD EPYC, Intel Xeon).", "r²SCAN relaxation, 128 runs (164 atoms): 118 to 1,173 s each on 16 vCPUs (AMD EPYC, Intel Xeon).", "HSE06 single point, 4 runs (164 atoms): 602 to 1,145 s each on 16 vCPUs (Intel Xeon)."]}